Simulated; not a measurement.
{"formula": "RhIrO4", "space_group": "Cmmm", "property": "band gap", "method": {"name": "HSE06, without phonons or spin–orbit coupling", "program": "dft", "known_error": "In our tests HSE06 left no gap in two magnets that are measured to have one of about 1 eV or more."}, "notes": ["The calculation keeps the crystal's symmetry, so it could miss a gap that needs orbitals or charges to order, or atoms to pair.", "Spin–orbit coupling, which is left out, can open a gap in a partly filled 4d or 5d shell.", "An atomic sphere holds only a third to three quarters of a 4d or 5d ion's spin.", "The remaining notes are on the crystal's structure and ground state.", "Without a U, r²SCAN can turn an insulating oxide or halide with moments into a metal.", "r²SCAN can give a metal moments that are too large, or that the real one lacks, and can choose the wrong order."], "values": {"band_gap_eV": 0.0, "sizes_of_the_largest_moments_within_atomic_spheres_μB": {"Ir": 0.57, "O": 0.17}}, "structure": {"cell": {"a": 6.321, "b": 6.378, "c": 3.128}, "sites": [["Rh", "2a", 0, 0, 0], ["Ir", "2c", 0.5, 0, 0.5], ["O", "4h", 0.1957, 0, 0.5], ["O", "4i", 0, 0.31, 0]], "relaxed_in": "r²SCAN", "starting_structure": "a calculated one from the Open Quantum Materials Database"}, "ground_state": {"method": "r²SCAN", "program": "dft", "energy_above_hull_meV_per_atom": 0, "band_gap_eV": 0.0, "band_gap_with_spin_orbit_eV": 0.0, "magnetic_order": "antiferromagnetic"}, "notes_on_the_results": {"notes": ["The remaining notes are on the crystal's structure and ground state.", "Spin–orbit coupling takes the ground state's largest spin moment from 0.19 to 0.13 μB."]}, "run_times": {"this_property": ["HSE06 single point with band energies, 2 runs (12 atoms, 108 k-points, bands at 9 k-points, spin-polarised): 6.1 to 9.5 min each on 16 vCPUs (AMD EPYC).", "PBEsol+U single point (12 atoms, 32 k-points, spin-polarised): 6 s on 4 vCPUs (AMD EPYC).", "PBEsol+U search for the lowest filling of the orbitals (12 atoms, 32 k-points, spin-polarised, light settings): 24 s on 4 vCPUs (AMD EPYC).", "PBEsol+U single point, 5 runs (12 atoms, 32 k-points, spin-polarised): 6 to 10 s each on 4 vCPUs (AMD EPYC), summing to 43 s.", "Together these used 4.2 vCPU-hours."]}}